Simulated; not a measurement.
{"formula": "FeCr2S4", "space_group": "Fd-3m", "property": "orbital make-up of the electronic states", "method": {"name": "r²SCAN, with Löwdin's projections of the states", "program": "our DFT code", "known_error": "In our tests on 61 crystals, our DFT code and VASP agreed within 0.05 eV on a centre and 1 point on a share nine times in ten, but another choice of orbitals often changes a share by 10 to 60% of itself, and typically moves a centre by 0.1 eV, or by 0.3 for an early metal's d and 0.7 for a metal's p."}, "notes": ["Our DFT code projects the states on free atoms' orbitals, made orthogonal by Löwdin's method, and our own script averages over energy, so counts and shares are approximate.", "A shell's centre is the mean energy of the middle 80% of its filled states, over all its element's atoms, and its marks are the means around their 10% and 90% points. Its count includes its share of the bonds, so a formally empty shell has one too.", "Energies are from the valence-band top, and states are counted down to −12 eV, or −17 for Cr 3d and S 3p. A shell may have gaps between its marks, so its centre is a mean and needn't be a level. Weight in a distant band can pull a mark far out, and the centre too.", "The shares of the highest filled and the lowest empty state are means over any states that are degenerate with them. Those within 0.3 eV can differ, since a flatter band nearby can outweigh that state.", "The rest of the states lies in shells that aren't named, such as most elements' outer s, or in no orbital, as between the atoms. Most metals' empty p shells aren't projected on, so their neighbours' counts and shares take in part of that weight.", "The remaining notes are on the crystal's structure and ground state.", "r²SCAN's large moments can open a gap in a chalcogenide or pnictide of Fe, Co or Ni that is really a metal, as FeSe is, though a real gap may also be over twice as wide.", "r²SCAN can choose the wrong magnetic order, or give one to a crystal that really has none."], "structure": {"origin_choice": 2, "cell": {"a": 9.972}, "sites": [["Fe", "8a", 0.125, 0.125, 0.125], ["Cr", "16d", 0.5, 0.5, 0.5], ["S", "32e", 0.2589, 0.2589, 0.2589]], "relaxed_in": "r²SCAN", "starting_structure": "a measured one from the Crystallography Open Database"}, "values": {"filled_shells": {"Fe 3d": {"electrons_per_atom": 6.3, "centre_eV": -3.31, "lower_mark_eV": -5.3, "upper_mark_eV": -0.7}, "Cr 3d": {"electrons_per_atom": 4.7, "centre_eV": -2.78, "lower_mark_eV": -6.1, "upper_mark_eV": -1.5}, "S 3p": {"electrons_per_atom": 4.8, "centre_eV": -3.83, "lower_mark_eV": -5.8, "upper_mark_eV": -1.7}}, "shares_within_0.3_eV_of_the_valence_band_top_percent": {"Fe 3d": 73, "Cr 3d": 12, "S 3p": 10, "the rest": 4}, "shares_within_0.3_eV_of_the_conduction_band_bottom_percent": {"Fe 3d": 58, "Cr 3d": 24, "S 3p": 10, "the rest": 9}, "shares_of_the_highest_filled_state_percent": {"Fe 3d": 72, "S 3p": 14, "Cr 3d": 10, "the rest": 5}, "shares_of_the_lowest_empty_state_percent": {"Fe 3d": 76, "Cr 3d": 14, "S 3p": 4, "the rest": 5}, "other_spins_edge_below_the_valence_band_top_eV": 0.45, "other_spins_edge_above_the_conduction_band_bottom_eV": 0.4, "top_and_bottom_have_opposite_spins": false}, "ground_state": {"method": "r²SCAN", "program": "our DFT code", "energy_above_hull_meV_per_atom": null, "magnetic_order": "ferrimagnetic"}, "notes_on_the_results": {"notes": ["The remaining notes are on the crystal's structure and ground state.", "The d electrons can settle in several states here, and a plain start needn't reach the lowest. So after a first relaxation and search of the magnetic orders, our DFT code searched for it, on coarse settings and with no symmetry imposed. The r²SCAN structure and order were then found again, starting from that search's orbitals, which may have less symmetry than the structure that is given. A lower state may still exist, as in a larger cell. The crystal isn't compared with competing phases, since their orbitals weren't searched in that way."]}, "run_times": {"this_property": ["Our DFT code, r²SCAN single point with density of states (14 atoms, 6×6×6 k-mesh, 11×11×11 k-mesh for the density of states, spin-polarised): 10 min on 4 vCPUs (Intel Xeon)."]}}